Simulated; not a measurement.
{"formula": "Yb2PtGe6", "space_group": "Amm2", "property": "optical response and colour of a metal", "method": {"name": "r²SCAN", "program": "dft", "known_error": "In our tests on 21 metals, its reflectance near 633 nm missed the measured one by 4 percentage points in the median, but by 19 to 28 in copper, TiN and AuAl₂, and in an earlier test by 38 in VN."}, "notes": ["The spectrum is that of independent particles, without local fields or spin–orbit coupling. The free electrons' damping isn't calculated, but taken as 0.1 eV. The transitions between bands are smeared by 0.1 eV, and their lifetimes, which would smooth peaks and dips, are left out.", "A reflectance is a flat surface's at normal incidence, and the colour is that of its mirror reflection in daylight. They and ε are means over polarisations. The film is free-standing and has that mean ε, and the sunlight is AM1.5G. The sphere is far smaller than the wavelength, and a value for a range is a mean over photon energy.", "Correlation, which makes the electrons of a narrow f band heavier, is left out, so the real plasma energies are probably lower. r²SCAN misplaces the f levels of Yb, so the transitions from or to them are unreliable.", "The lowest plasmon is taken as the first energy at which ε₁ rises through zero with an ε₂ under 2, or under 5 if that zero is sharp. The strongest peak of energy loss can lie far higher. Over 8 eV ε₁ often grazes zero, so the plasmon can be many eV wide, and another zero could have counted. Its energy hasn't been tested against measurement.", "The remaining notes are on the crystal's structure and ground state.", "r²SCAN binds trivalent Yb too weakly, by about 0.6 eV for each Yb atom beyond its usual error, and divalent YbCl₂ by 0.4, in our tests against measurement. It also puts Yb's filled 4f levels too high, which narrows the gap of a compound of divalent Yb or closes it."], "caution": "The crystal's structure or ground state is in some doubt; see the notes after the results.", "values": {"unscreened_plasma_energy_of_free_electrons_eV": 3.7, "least_unscreened_plasma_energy_over_polarisations_eV": 2.07, "polarisation_of_plasmon_and_onset": "along a", "lowest_plasmon_eV": 15.56, "interband_onset_eV": null, "reflectance_percent": {"450 nm": 51, "550 nm": 56, "633 nm": 60, "650 nm": 60}, "permittivity_at_633_nm": {"ε1": -4.6, "ε2": 18}, "interband_ε2": {"0.5 eV": 95, "0.75 eV": 66, "1 eV": 35, "1.25 eV": 29, "1.5 eV": 25, "2 eV": 17, "3 eV": 14, "5 eV": 8.4}, "plasmonic_quality_−ε1/ε2_at_633_nm": 0.26, "colour_CIELAB": {"L*": 80, "a*": 1, "b*": 5, "C*": 5}, "sunlight_absorbed_by_an_opaque_piece_percent": 38, "daylight_through_a_10_nm_film_percent": 28, "width_of_hyperbolic_range_eV": 0.0, "absorption_of_a_small_sphere_in_water_um2_per_um3": {"400 to 700 nm": 17, "700 to 1350 nm": 4.4}, "mean_interband_ε2_from_800_to_2500_nm": 47}, "structure": {"cell": {"a": 4.13, "b": 3.98, "c": 22.077}, "sites": [["Yb", "2a", 0, 0, 0], ["Yb", "2a", 0, 0, 0.3374], ["Pt", "2b", 0.5, 0, 0.5576], ["Ge", "2a", 0, 0, 0.622], ["Ge", "2a", 0, 0, 0.734], ["Ge", "2b", 0.5, 0, 0.1251], ["Ge", "2b", 0.5, 0, 0.2371], ["Ge", "2b", 0.5, 0, 0.4473], ["Ge", "2b", 0.5, 0, 0.8795]], "relaxed_in": "r²SCAN", "starting_structure": "a calculated one from the Materials Project"}, "ground_state": {"method": "r²SCAN", "program": "dft", "energy_above_hull_meV_per_atom": 112, "magnetic_order": "none"}, "notes_on_the_results": {"notes": ["The free electrons' plasma energy is 3.70 eV (4.3 along a, 4.2 along b and 2.1 along c). The plasmon is given for light polarised along a, where the crystal conducts best. With the transitions between bands, the lowest plasmon lies at 15.56 eV, where that polarisation's ε₁ rises through zero and ε₂, with the free electrons' part, is 0.49.", "For light polarised along a, the ε₂ of the transitions between bands is already over 1 at 0.3 eV, the lowest energy that is looked at, so no onset is given. A clear window, in which it stays under 1 just above the plasmon, is looked for only where the plasmon lies under 5 eV.", "At 633 nm, by axis, ε is −11 + 16i along a, −9.0 + 18i along b and 6.3 + 19i along c. Depending on the polarisation, it reflects 67% along a, 63% along b and 49% along c, a contrast of 18 points.", "The absorption of a small sphere of it in water has no strong, clear peak between 0.5 and 5 eV, but rises to 62 μm² per μm³ by 5 eV. The sphere's plasmon needs ε₁ near −3.5 and a small ε₂.", "From 0.93 eV to 3.50 eV, ε₁ is negative for one polarisation and positive for another. But to count as hyperbolic it has to be larger in size than ε₂ in both, and no such range is 0.05 eV wide. Within that stretch it comes nearest at 1.28 eV, where ε is −19 + 29i along a, −21 + 36i along b and 12 + 23i along c.", "The remaining notes are on the crystal's structure and ground state.", "Spin–orbit coupling takes the ground state's density of states at the Fermi level from 0.62 to 1.25 per eV per atom. So large a change may come from a sharp peak, and is then unreliable."]}, "run_times": {"this_property": ["r²SCAN single point with independent-particle optics (9 atoms, 432 k-points, 145 bands, k·p interpolation between the k-points): 4.1 min on 4 vCPUs (AMD EPYC)."]}}